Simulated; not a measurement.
{"formula": "In2GaF5", "space_group": "C2/c", "property": "point defect", "of": {"defect": "In on Ga's site"}, "method": {"name": "r²SCAN+rVV10 supercell at one k-point, searched from several starting structures in PBEsol, corrected for its size, and set against HSE06's band edges", "program": "VASP 6.6.1, with our DFT code for the band edges and the permittivity, and pydefect 0.10.1 for the correction"}, "notes": ["Charges from +2 to −2 were calculated, in a supercell of 80 atoms whose images lie 10.8 Å apart. There, at one mean-value k-point, away from Γ, VASP relaxed 17 defect structures with PBEsol, and then, with r²SCAN+rVV10, the best at each charge that the defect held. A relaxation stops, often at its first step in the second functional, once it is predicted to gain under 4 meV more in the first or 8 meV in the second, and that gain is counted. One that runs out of steps may have up to 50 meV left. The size correction (after Kumagai and Oba) uses a static permittivity of 12 to 40 by axis.", "An electron that might trap itself beside it wasn't sought. Only the nearest neighbours are listed, so longer bonds may be left out.", "The remaining notes are on the crystal's structure and ground state.", "The gap of a halide in r²SCAN+rVV10 is typically 25 to 35% too narrow, by our tests."], "caution": "Some of these results are doubtful; see the notes after them.", "structure": {"cell": {"a": 17.785, "b": 4.967, "c": 7.229, "beta": 123.61}, "sites": [["In", "8f", 0.1591, 0.5361, 0.5122], ["Ga", "4a", 0, 0, 0], ["F", "4e", 0, 0.8447, 0.25], ["F", "8f", 0.062, 0.3107, 0.1622], ["F", "8f", 0.111, 0.1574, 0.6039]], "relaxed_in": "r²SCAN+rVV10", "starting_structure": "a calculated one from the Alexandria database"}, "values": {"stable_charges": null, "transition_levels": null, "formation_energy_with_fermi_level_at_valence_band_top_eV": null, "formation_energy_with_fermi_level_in_mid_gap_eV": null}, "ground_state": {"method": "r²SCAN+rVV10", "program": "our DFT code", "energy_above_hull_meV_per_atom": 35, "magnetic_order": "none"}, "notes_on_the_results": {"notes": ["The band edges are HSE06's, by our DFT code, 2.9 eV apart. Aligned by the mean electrostatic potential, HSE06's valence-band top lies 0.22 eV below r²SCAN+rVV10's, and its conduction-band bottom 0.29 eV above r²SCAN+rVV10's, whose gap is 2.39 eV with the supercell's settings. Unless it is said below, a deep level stays put while those edges move, so its depth changes by that edge's shift.", "The defect's levels aren't settled, since at a charge of +2 a run didn't finish or didn't settle, and at a charge of −1 the whole cell rearranged. Started from the same rearrangement, the perfect supercell gains nothing that matters in PBEsol, so the rearrangement is the defect's own, and reaches too far for this cell.", "The study goes on without counting those runs of the defect, so none of the numbers below is settled. That leaves no calculated state at a charge of +2 and −1, though one there may be stable. It may lie far lower, so any formation energy below may be far too high, and any charge beyond those that were calculated is a guess. As the Fermi level rises through the gap, the defect's charge goes from +1 to 0, then −2. (+1/0) lies 0.74 eV above the valence-band top and 2.17 eV below the conduction-band bottom: its hole traps itself on a single In (one with 2 F neighbours). That comes from the closed shell's own orbital, counted from the band edge, which avoids the self-interaction that spreads such a carrier. This level moves with that edge, so HSE06's shift is no part of its depth. This study doesn't try the perfect crystal, which may trap a hole as deeply by itself. (0/−2) isn't settled: at a charge of −1, a state that holds its hole may be missing. Whatever that state's energy, the charges 0 and −2 cross 2.03 eV above the valence-band top and 0.88 eV below the conduction-band bottom. The charge of 0 may not be stable at all, since the state at a charge of −1 may lie lower.", "At a charge of 0, it has 6 F at 2.04 to 2.12 Å, where Ga had 6 F at 1.85 to 1.96 Å. At a charge of −2, it has 4 F at 2.19 to 2.48 Å, where Ga had 6 F at 1.85 to 1.96 Å (of which 2 F are now 3.76 to 3.87 Å away), and lies 0.6 Å off the site, and 2 F atoms have moved 2.2 to 2.5 Å away from the defect's site. At a charge of +1 the defect has the trapped hole. 58% of its orbital is on one In. The In's 2 bonds to F, of 2.32 to 2.38 Å, shorten by between 0.11 and 0.22 Å. The In moves 0.48 Å relative to those neighbours.", "Formation energy, not settled: 0.26 eV with the Fermi level in mid-gap (−0.48 eV at the valence-band top and −1.50 eV at the conduction-band bottom), under the conditions of growth that favour the defect most, with chemical potentials, counted from the elements at 0 K, of 0.00 eV for In and −0.39 eV for Ga, in equilibrium with solid GaF₃ from the Materials Project and solid InGaF₆ from Alexandria. Where the energy is below zero, the defect would form until it had moved the Fermi level. These energies put the crystal 35 meV per atom above its competing phases of other formulas, so it is taken as level with them, which narrows the chemical potentials' range or fixes them.", "At a charge of +1 the defect can capture an electron from the conduction-band bottom, which frees 2.17 eV. Its luminescence isn't settled, since its levels aren't, so these numbers are only for information. The atoms then move, by 7.1 amu^½ Å in mass-weighted distance, and give 1.13 eV to phonons, so the emission peaks at 1.05 eV. Of that relaxation, 0.33 eV is the correction for the cell's size, mostly for the ions' polarisation beyond it. The motion and its forces are only those within the cell. By the forces that set off that motion, the phonons' mean energy is 33 meV, and so the Huang–Rhys factor is 34. That makes the band 0.46 eV wide at half its height in the cold, and 0.61 eV at 300 K. The two states' parabolas cross 0.24 eV up, which is the classical barrier to capture without light. Any error in HSE06's gap passes into these energies.", "At a charge of +2, 0, −1 and −2 at least one starting structure didn't settle, or rearranged the whole cell, and is left out.", "These further numbers aren't settled. A state at a charge of −1 isn't counted, since the whole cell rearranged. If it is counted, then by r²SCAN+rVV10's own states, at 0, −1 and −2, without the trapped one, the metastable (−1/−2) lies 1.21 eV above the valence-band top, and the uncounted state at a charge of −1 misses being stable by 0.82 eV.", "The remaining notes are on the crystal's structure and ground state.", "The crystal's relaxation moved far from the starting structure."], "on_the_method": {"known_error": "This sort of defect wasn't checked systematically, but donors' levels deeper than 0.1 eV were 0.4 eV from measured ones on average, and anion vacancies' 0.6 eV; formation energies were 0.5 eV off for Schottky and Frenkel pairs, nearly all in halides, and a like calculation of neutral oxygen vacancies was 0.8 eV off."}}, "run_times": {"this_property": ["Our DFT code, r²SCAN single point (16 atoms, 50 k-points): 10 s on 4 vCPUs (AMD EPYC).", "Our DFT code, r²SCAN single point (16 atoms, 160 k-points): 9 s on 16 vCPUs (AMD EPYC).", "Our DFT code, r²SCAN single point with band energies (16 atoms, 50 k-points, bands at 102 k-points): 12 s on 16 vCPUs (AMD EPYC).", "Our DFT code, r²SCAN single point with band energies, 2 runs (16 atoms, 50 k-points): 13 s (bands at 17 k-points) and 16 s (bands at 31 k-points) on 4 vCPUs (AMD EPYC).", "Our DFT code, HSE06 single point with band energies (16 atoms, 50 k-points, bands at 4 k-points): 2.8 min on 16 vCPUs (AMD EPYC).", "Our DFT code, r²SCAN single point with band energies (16 atoms, 72 k-points, bands at 4 k-points): 13 s on 4 vCPUs (AMD EPYC).", "Our DFT code, r²SCAN DFPT Γ-point phonons, permittivity and Born charges with their ground state (16 atoms, 72 k-points, further k-points of its own for the field's response): 65 s on 16 vCPUs (AMD EPYC).", "pydefect, finite-size charge corrections, 22 runs: 2 to 12 s each on 4 vCPUs (AMD EPYC), summing to 83 s.", "Its runs, timed or not, include those on the perfect crystal, and any on an element, but not those behind its hull of competing phases."]}}